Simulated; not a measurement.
{"formula": "EuS", "space_group": "Fm-3m", "property": "the optical frequencies, with the atoms that move in each", "method": {"name": "lattice dynamics at Γ, starting from the crystal as relaxed in HSE06+D3", "program": "our DFT code", "run_in": "HSE06+D3", "as_run": ["Our DFT code calculated the vibrations at Γ by perturbation theory in HSE06+D3, for the relaxed crystal, in its magnetic order."], "in_general": "The harmonic frequencies at the zone centre of the primitive cell are calculated in the ground state's own method and magnetic order, for a metal or an insulator. They leave out the longitudinal shift, anharmonicity and the rest of the zone, so they can't show that a crystal is stable. Against 15 or more crystals' measurements, r²SCAN's and HSE06's highest frequency was typically 2 or 3% off, more if soft. Our DFT code gives the force constants, or VASP the forces on displaced atoms, from which our own scripts take them. The scripts impose the crystal's symmetry and the acoustic sum rule, and find the modes."}, "structure": {"cell": {"a": 5.859}, "sites": [["Eu", "4a", 0, 0, 0], ["S", "4b", 0.5, 0.5, 0.5]], "relaxed_in": "HSE06+D3", "starting_structure": "a measured one from the Crystallography Open Database"}, "values": {"lowest_optical_vibration_at_Γ_in_cm⁻¹": 190, "highest_vibration_at_Γ_without_the_longitudinal_shift_in_cm⁻¹": 190}, "notes_on_the_results": {"notes": ["Our DFT code calculated the vibrations at Γ by perturbation theory in HSE06+D3, for the relaxed crystal, in its magnetic order.", "Optical vibrations at Γ in cm⁻¹: 190 (×3). Its kinetic energy is 83% S and 17% Eu.", "Each element's frequency in cm⁻¹, if one of its atoms moved in every primitive cell, all in step, with the other atoms held, as a root mean square over sites and directions: Eu 79 and S 172. The root mean square of all the frequencies at Γ, with the three acoustic ones as zero, is 134 cm⁻¹."]}, "run_times": {"this_calculation": ["Our DFT code, HSE06+D3 DFPT Γ-point phonons with their ground state (2 atoms, 9×9×9 k-mesh, spin-polarised): 76 s on 32 vCPUs (AMD EPYC)."]}}